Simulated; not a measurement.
{"formula": "Al5O8", "space_group": "P6_3mc", "property": "orbital make-up of the electronic states", "method": {"name": "r²SCAN, with Löwdin's projections of the states", "program": "our DFT code", "known_error": "In our tests on 61 crystals, our DFT code and VASP agreed within 0.05 eV on a centre and 1 point on a share nine times in ten, but another choice of orbitals often changes a share by 10 to 60% of itself, and typically moves a centre by 0.1 eV, or by 0.3 for an early metal's d and 0.7 for a metal's p."}, "notes": ["Our DFT code projects the states on free atoms' orbitals, made orthogonal by Löwdin's method, and our own script averages over energy, so counts and shares are approximate.", "A shell's centre is the mean energy of the middle 80% of its filled states, over all its element's atoms, and its marks are the means around their 10% and 90% points. Its count includes its share of the bonds, so a formally empty shell has one too.", "What a shell has below the lowest energy that is counted, as in the 2s bands of N, O and F, is left out, so its count can be short.", "Energies are from the Fermi level, and states are counted down to −12 eV. A shell may have gaps between its marks, so its centre is a mean and needn't be a level. Weight in a distant band can pull a mark far out, and the centre too.", "Densities of states are of both spins, and are converged to about 5%, except beside narrow peaks and in dips. Those at the Fermi level are averaged over about 0.1 eV, so beside a steep edge they take in its tail.", "The rest of the states lies in shells that aren't named, such as most elements' outer s, or in no orbital, as between the atoms.", "The remaining notes are on the crystal's structure and ground state.", "Without a U, r²SCAN can turn an insulating oxide or halide with moments into a metal.", "r²SCAN can give a metal moments that are too large, or that the real one lacks, and can choose the wrong order."], "caution": "The crystal's structure or ground state is in some doubt; see the notes after the results.", "structure": {"cell": {"a": 5.541, "c": 8.939}, "sites": [["Al", "2b", "1/3", "2/3", 0], ["Al", "2b", "1/3", "2/3", 0.4127], ["Al", "6c", 0.1617, 0.8383, 0.688], ["O", "2a", 0, 0, 0.087], ["O", "2b", "1/3", "2/3", 0.7978], ["O", "6c", 0.1714, 0.8286, 0.2995], ["O", "6c", 0.4876, 0.5124, 0.5585]], "relaxed_in": "r²SCAN", "starting_structure": "a calculated one from the Alexandria database"}, "values": {"filled_shells": {"Al 3p": {"electrons_per_atom": 0.7, "centre_eV": -4.19, "lower_mark_eV": -6.1, "upper_mark_eV": -2.0}, "O 2p": {"electrons_per_atom": 5.1, "centre_eV": -3.06, "lower_mark_eV": -5.9, "upper_mark_eV": -0.9}}, "states_at_the_fermi_level_per_eV_per_atom": 0.34, "mean_states_per_eV_per_atom_in_ranges_from_the_fermi_level": {"−1.5 to 0 eV": 0.47, "−0.3 to 0 eV": 0.27, "0 to 0.3 eV": 0.25, "0 to 1.5 eV": 0.05}, "shares_at_the_fermi_level_percent": {"O 2p": 98, "Al 3p": 1, "the rest": 2}, "states_at_the_fermi_level_per_eV_per_atom_of_its_element": {"Al 3p": 0.005, "O 2p": 0.54}}, "ground_state": {"method": "r²SCAN", "program": "our DFT code", "energy_above_hull_meV_per_atom": 111, "magnetic_order": "ferromagnetic", "kind_of_order_is_decided_in_this_method": false}, "notes_on_the_results": {"notes": ["Within 1.5 eV of the Fermi level the density of states, per eV and atom and averaged over about 0.1 eV, is highest (0.95) at −1.05 eV. Within 1.5 eV of the Fermi level it is lowest (0.000) at the upper end of that range.", "The remaining notes are on the crystal's structure and ground state.", "The magnetic order is undecided, since the lowest states are too close to rank with confidence.", "The ground state's Fermi level lies about 0.3 eV below a gap of about 5.9 eV, with 2 holes between them for every 26 atoms."]}, "run_times": {"this_property": ["Our DFT code, r²SCAN single point with density of states (26 atoms, 256 k-points, 1,568-point k-mesh for the density of states, spin-polarised): 59 s on 16 vCPUs (AMD EPYC)."]}}